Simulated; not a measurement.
{"formula": "WC", "space_group": "P-6m2", "property": "relaxed structure and ground state", "method": {"name": "r²SCAN", "program": "ABINIT 10.8.3", "in_general": "The crystal is relaxed with density functional theory in ABINIT, a plane-wave PAW code, using r²SCAN, a meta-GGA functional, with spin. DFT starts from a learned potential's guess (PET-MAD or PET-OMat) where that lies near the starting structure, and from the starting structure too where the guess goes far. A few collinear magnetic orders are tried wherever a moment survives, and the relaxation keeps the starting symmetry unless such an order lowers it. All this is at 0 K, for perfectly ordered crystals, without zero-point energy, spin–orbit coupling, a Hubbard U or long-range dispersion forces. ABINIT's PAW files are the JTH set, which was made with PBE."}, "structure": {"cell": {"a": 2.915, "c": 2.838}, "sites": [["W", "1a", 0, 0, 0], ["C", "1d", "1/3", "2/3", 0.5]], "relaxed_in": "r²SCAN", "starting_structure": "a measured one from the Crystallography Open Database", "before_relaxation": {"space_group": "P-6m2", "cell": {"a": 2.906, "c": 2.838}, "sites": [["W", "1a", 0, 0, 0], ["C", "1d", "1/3", "2/3", 0.5]]}}, "values": {"volume_Å3_per_atom": 10.45, "density_g_per_cm3": 15.57, "formation_energy_eV_per_atom": -0.152, "band_gap_eV": 0.0, "magnetic_order": "none"}, "measured": ["Measured at 300 K: a = 2.906 Å and c = 2.838 Å (Litasov et al., Journal of Applied Physics, 2010; COD 1501516). The relaxed volume is 0.6% larger."], "notes_on_the_results": {"notes": ["Relaxed WC: space group P-6m2, 2 atoms in the primitive cell, 10.45 Å³ per atom, 15.57 g/cm³", "Neighbours: W has 6 C at 2.20 Å and 8 W (2 at 2.84 and 6 at 2.92 Å) [WC₆ trigonal prism]. C has 6 W at 2.20 Å.", "Formation energy: −0.152 eV per atom, from bcc W (space group Im-3m) and graphite (space group P6_3/mmc).", "Magnetism: no moments. No lower state came from starting with parallel spins.", "Band gap (r²SCAN): none, so it is a metal. Its electrons could fill whole bands, but these overlap the next by at least 1.32 eV. The density of states at the Fermi level, averaged over about 0.1 eV, is 0.14 per eV per atom."]}, "run_times": {"this_calculation": ["ABINIT, r²SCAN single point, 3 runs (2 atoms, light settings): from 26 s (13×13×13 k-mesh) to 76 s (13×13×13 k-mesh, spin-polarised) on 16 vCPUs (AMD EPYC), summing to 2.3 min.", "The learned potential PET-OMat, finite-difference Hessian to precondition DFT's relaxation, 2 runs (2 atoms): 9 to 11 s each on 4 vCPUs (AMD EPYC).", "ABINIT, r²SCAN relaxation, 2 runs (2 atoms, 2 steps): 80 s (14×14×14 k-mesh) and 98 s (6,156 k-points) on 16 vCPUs (AMD EPYC).", "ABINIT, r²SCAN single point with band energies (2 atoms, 14×14×14 k-mesh, bands at 384 k-points): 58 s on 16 vCPUs (AMD EPYC).", "Together these used 1.7 vCPU-hours."]}}